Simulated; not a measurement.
{"formula": "Sr2CdAs2", "space_group": "Cmc2_1", "property": "spin–orbit splittings at the band edges", "method": {"name": "r²SCAN with spin–orbit coupling", "program": "dft", "known_error": "In our tests on 11 semiconductors with no atom heavier than tellurium, r²SCAN's split-off energies were typically 5% under the measured ones (in Carrier and Wei, arXiv:cond-mat/0403409), while its gaps are usually too narrow, and its spin splittings have had only one test against measurement (Sakano et al., arXiv:1205.3005)."}, "notes": ["The bands, and so the gap, were made self-consistent with spin–orbit coupling, with no atom moved."], "caution": "The crystal's structure or ground state is in some doubt; see the notes after the results.", "structure": {"cell": {"a": 4.446, "b": 16.887, "c": 7.595}, "sites": [["Sr", "4a", 0, 0.0344, 0], ["Sr", "4a", 0, 0.203, 0.3416], ["Cd", "4a", 0, 0.4044, 0.1565], ["As", "4a", 0, 0.1752, 0.7485], ["As", "4a", 0, 0.437, 0.7938]], "relaxed_in": "r²SCAN+rVV10", "starting_structure": "a measured one from the Crystallography Open Database"}, "values": {"r²SCAN_gap_without_the_coupling_eV": 1.02, "r²SCAN_gap_with_the_coupling_eV": 0.97, "valence_top_at": "Γ", "conduction_bottom_at": "Γ", "valence_split_off_energy_eV": 0.22, "valence_spin_splitting_meV": 0, "valence_spin_splitting_coefficient_α_eV_Å": 0.11, "conduction_spin_splitting_meV": 0, "conduction_spin_splitting_coefficient_α_eV_Å": 0.06}, "ground_state": {"method": "r²SCAN+rVV10", "program": "dft", "energy_above_hull_meV_per_atom": 0, "magnetic_order": "none"}, "notes_on_the_results": {"notes": ["Without the coupling, the valence edge at Γ has three levels within 151 meV. With it, the second pair of levels there lies 123 meV lower than the first, and the third 306 meV lower. That fits one threefold level which the crystal field has split, with a split-off energy of 218 meV, though the levels' orbitals weren't examined.", "Without the coupling, the conduction edge isn't a threefold level that lies clear of the other bands, so it gets no split-off energy.", "Spins at the valence edge: the band's two branches lie within 1 meV of each other. Near Γ they part by 2αk, with a linear coefficient α of 0.11 eV Å across [0 0 1] and next to nothing along it. The spins turn the opposite way to k as k goes round the point, in Dresselhaus's pattern. Their component along any one axis makes up at most 62% of their squared length, with each direction of k weighted by its splitting squared. But the spin–orbit field that splits the branches keeps less to one axis than the spins do, since they follow it more fully along some axes than along others. The field's share, which is the largest α² over the sum of α² along α's three principal axes, is 55%, and counts as the overall share. Rashba's pattern makes up 1% of the spins' squared length, with the same weights.", "Spins at the conduction edge: the band's two branches lie within 1 meV of each other. Near Γ they part by 2αk, with a linear coefficient α of 0.06 eV Å along [0 1 0], under 0.05 along [1 0 0], and next to nothing at right angles to both. The spins circle round the point at right angles to k, in Rashba's pattern. Their component along any one axis makes up at most 70% of their squared length, with each direction of k weighted by its splitting squared. Rashba's pattern makes up 96% of the spins' squared length, with the same weights.", "The remaining notes are on the crystal's structure and ground state.", "At its size, the gap in r²SCAN+rVV10 is typically 20 to 40% too narrow, by our tests, and can be under half the real one."]}, "run_times": {"this_property": ["r²SCAN single point, 2 runs (10 atoms): 18 s (45 k-points) and 40 s (160 k-points) on 4 vCPUs (Intel Xeon).", "r²SCAN single point with band energies, 2 runs (10 atoms, 45 k-points): 19 s (bands at 4 k-points) and 31 s (bands at 62 k-points) on 4 vCPUs.", "r²SCAN+SOC single point with band energies (10 atoms, 45 k-points, with a search for the band edges over many further k-points): 53 s on 16 vCPUs (AMD EPYC).", "Together these used 21 vCPU-minutes."]}}